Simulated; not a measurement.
{"formula": "Ag7Au2Al2", "space_group": "C2/m", "property": "plasma frequency and Fermi velocity", "method": {"name": "r²SCAN", "program": "The DFT code and BoltzTraP2 26.3.1", "known_error": "In our tests on 28 metals, its plasma frequencies missed the measured ones by 13% in the median and were mostly too high, most of all in the magnets Fe and FeSn, at 1.7 and 2.6 times the measured."}, "notes": ["BoltzTraP2 interpolated the bands from 2220 irreducible k-points. The sums over the Fermi surface are at 300 K, without spin–orbit coupling. The plasma frequency is Drude's, unscreened. All electrons are taken to have one mean free path λ, which isn't calculated. Correlations that make electrons heavier are left out."], "structure": {"cell": {"a": 5.577, "b": 8.161, "c": 8.35, "beta": 92.55}, "sites": [["Ag", "2a", 0, 0, 0], ["Ag", "4i", 0.2507, 0, 0.709], ["Ag", "8j", 0.1244, 0.3104, 0.8562], ["Au", "4h", 0, 0.2543, 0.5], ["Al", "4i", 0.2278, 0, 0.3782]], "relaxed_in": "r²SCAN", "starting_structure": "a calculated one from the Alexandria database"}, "values": {"plasma_frequency_eV": 6.31, "rms_fermi_velocity_1e5_m_per_s": 10.3, "resistivity_times_mean_free_path_1e-16_ohm_m2": 13.2, "lowest_plasma_frequency_eV": 5.41, "highest_plasma_frequency_eV": 7.18, "resistivity_times_mean_free_path_along_best_axis_1e-16_ohm_m2": 10.5, "resistivity_times_mean_free_path_along_worst_axis_1e-16_ohm_m2": 17.1}, "ground_state": {"method": "r²SCAN", "program": "dft", "energy_above_hull_meV_per_atom": 74, "magnetic_order": "none"}, "notes_on_the_results": {"notes": ["The plasma frequency is 7.18 eV along b, 6.22 at 18° from [101] and 5.41 at 5° from [10−1], with a root mean square of 6.31. On their own k-mesh, these sums have 0.25 states per eV and atom at the Fermi level.", "The resistivity times λ is 10.5 × 10⁻¹⁶ Ω m² along b, 13.4 at 23° from [101] and 17.1 along [10−1], with a harmonic mean of 13.2."]}, "run_times": {"this_property": ["r²SCAN single point with band energies, 10 runs (11 atoms, 256 k-points): from 15 s (bands at 114 k-points) to 34 s (bands at 740 k-points) on 16 vCPUs (AMD EPYC), summing to 3.9 min.", "BoltzTraP2, band interpolation and Boltzmann transport, 4 runs (11 atoms, 5 bands): from 11 s (114 irreducible k-points) to 31 s (2,220 irreducible k-points) on 4 vCPUs (Intel Xeon), summing to 68 s.", "Together these used 66 vCPU-minutes."]}}